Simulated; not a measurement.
{"defect": "a dangling bond on N, backed by three Ga", "passivant": "O in place of the N", "place": "1.0 Å into the GaN from interface 2, the N face, (000-1), of GaN under Si₃N₄", "stack": "Si₃N₄ on the polar faces of GaN", "series": ["one dangling bond's passivants (at H161, a dangling bond on N, backed by three Ga) in a stack of Si₃N₄ on the polar faces of GaN, by the passivant", "O in place of the N on the dangling bonds in a stack of Si₃N₄ on the polar faces of GaN", "O in place of the X (X is the site's own atom), at the dangling bond that H161 leaves in a stack of Si₃N₄ on the polar faces of Al₀.₂₅Ga₀.₇₅N, and in stacks of the same bonding, by the channel's share of Al"], "model": "The clean cell has 292 atoms and is 11.5 × 11.5 Å in the plane. It repeats 12 Å of GaN and 11 Å of amorphous Si₃N₄, with no vacuum. In the plane the GaN has r²SCAN's lattice constant (a = 3.184 Å). The film is one small network of about 3.0 g/cm³, which stands in for the glass. 10% of its atoms are H, which its band edges and permittivity leave out. Interface 1 has 13 Ga–N bonds to the film. Interface 2 has seven N–Si bonds to the film, with three threefold N atoms left unbonded to it. Both faces' bonding was chosen by counting electrons, to fill every bond and to offset the crystal's polarisation. In r²SCAN the highest filled level, which lies mostly on N in the film, is 0.4 eV over the channel's valence edge. The cell has one twofold N atom, five fourfold N atoms and one fivefold Si atom. The cell is one of 48 networks that were annealed by switching bonds under a model of springs, with 21 H atoms on chosen sorts of site. The learned potential PET-MAD relaxed the lowest, and r²SCAN chose among eight for a low energy, a clean gap, a small field in the channel and a usual density. The cell was aged until 47 anneals and pushes with PET-MAD proposed nothing that r²SCAN put 0.01 eV lower. r²SCAN then relaxed its atoms and its period. A real interface has many local structures, and this is only one.", "method": "Plane-wave PAW DFT in our DFT code, with waves that fade out about a cutoff of 510 eV and end at 561, the one k-point (¼, ¼, ¼) and 0.01 eV of Gaussian smearing. The meta-GGA r²SCAN and the screened hybrid HSE06 each relaxed all the atoms, at a fixed lattice. The learned potential PET-MAD, which knows no charge, relaxed 21 starts of the bare defect and 17 with the passivant, and proposed their forms. Rough neutral single points, and then the relaxed states' orbitals, suggested which charges could be stable with the Fermi level between about 0.0 and 4.7 eV on HSE06's scale below. No charge past ±4 was tried, nor past ±2 in a cell that differs from the clean one only by an O atom or an added H. r²SCAN relaxed the likeliest forms, and any that were built by rule, with the charge +1, 0 or −1 when bare and +2, +1 or 0 with the passivant. HSE06 relaxed the lowest of them, and further starts. Each charge's lowest state was then solved again with a free spin and a search for lower electronic states. A charge counts only if it stays at the defect, and its periodic images are removed by this study's own solution of Komsa and Pasquarello's model for layered dielectrics. The single points are only of the charges that HSE06 holds. So small a cell can't show a shallow level. A layer's band edges are calculated apart, in the same functional on a k-mesh, and lined up by the potential at its inner atoms. They are the bulk material's, and lack a thin layer's confinement, though a monolayer's are those of the lone sheet. A crystal's have r²SCAN's shift from spin–orbit coupling, which nothing else has, and a glass's lie in the tails of its bands. No energy has vibrations or temperature.", "known_errors": "Against 10 measured activation energies of H₂'s reaction with dangling bonds and of the H's loss, with zero-point terms, HSE06 was 0.35 eV off on average (16% of their size). That missed our marks, but beat predicting no change between like cases. The others' mean misses were: HISS 0.36 eV (17%), r²SCAN 0.39 eV (18%). At the Si and Ge of a channel, its barriers counted from H₂ in the gas were on average 0.33 eV too low (21%), and its energies to free an H atom 0.48 eV too high (18%). Some of the measured barriers count from H₂ dissolved in the oxide, which could move that first error by 0.1 eV (6%) either way. Those are all in Si, SiGe, SiC or SiO₂, and no other material's, passivant's or step's energy was checked. r²SCAN's anharmonic X–H stretches were on average 2.6% from 12 measured ones, some of them on free surfaces. That failed our check, as it did no better between like cases than predicting no change. Against 10 measured levels of dangling bonds at Si and SiC under SiO₂, HSE06 was 0.58 eV off on average (28% of the gap). That failed our check, as it did no better between like cases than predicting no change. On Si its +1/0 levels were on average 0.31 eV too low (28%), and its 0/−1 levels 0.13 eV too high (12%). On SiC those of a C adatom over a second-layer C, which may not be the measured centre, were 2.01 eV too high (62%). On the hollow site, which was tried afterwards, its +1/0 level was 0.43 eV too low (13%), and its 0/−1 level 0.92 eV too high (28%). Against 46 measured levels of main-group defects in bulk crystals, placed in the middle of such stacks' channels, HSE06 gave a value for 43, and was 0.13 eV off on average (7% of the gap). That missed our marks, but beat predicting no change between like cases. Against 24 measured levels of transition metals placed likewise, HSE06 was 0.18 eV off on average (13% of the gap). That passed our check. Against 9 measured levels in insulators, which are less surely assigned, HSE06 gave a value for 7, and was 0.54 eV off on average (8% of the insulator's calculated gap), mostly too low. That missed our marks, but beat predicting no change between like cases. Against 36 measured valence offsets at insulators, HSE06 was 0.73 eV off on average (36% of their size), mostly too low. That missed our marks, but beat predicting no change between like cases. HSE06's isotropic hyperfine couplings were a median of 22% from 9 measured ones. That missed our marks, but beat predicting no change between like cases. This stack's HSE06 barrier for holes from amorphous Si₃N₄ into GaN, at its (0001) face, is 0.10 eV (23%) over the median of 4 laboratories' measurements, which span 1.6 eV. This stack's HSE06 barrier for holes from GaN into amorphous Si₃N₄, at its (000-1) face, is 0.51 eV (11% of the latter layer's calculated gap) under the median of 2 laboratories' measurements. At the nitride's K centre (a dangling bond on Si with three N behind it), HSE06 had the neutral's spin on that Si, as measured, at 6 of 6 sites, and the measured negative U at 2 of 6 sites (with no value at 1). The mean of its two levels was 1.22 eV too low (27% of the gap). This is no independent check. A 4×4 k-mesh moved r²SCAN's formation energies of seven defects by up to 0.03 eV (about 1%) in a stack on Si that is 12 Å wide, and a Si vacancy's by 0.18 eV (about 5%) in one of 11 Å. The search for forms had one round unless the method says two, and it can miss a lower one, above all in a glass. After one round, a harder search put some charge over 0.1 eV lower in r²SCAN in 18 of 70 random defects, by 0.55 eV on average (19% of those formation energies) and up to 1.3. After two, a third round did so in 8 of 50 others, by 0.47 eV on average (23% of those formation energies) and up to 1.0. A state with fewer than two unpaired electrons had our DFT code's light search for lower electronic states, and its standard one lowered none of 180 such states. In 139 defects, VASP's r²SCAN levels on the same structures differed by 0.02 eV on average (0.8% of the first layer's HSE06 gap). In 73 cases drawn at random, a wider search from another seed found a passivated form over 0.1 eV lower in r²SCAN for 21, by up to 3.44 eV (74% of its binding energy). In 69 cases, VASP's r²SCAN binding energy on the same structures differed by 0.03 eV on average (0.5%).", "notes": ["Where a charge has rebonded, that goes into its binding and reaction energies too.", "In HSE06 the valence band of amorphous Si₃N₄ reaches into the gap of GaN, to 0.28 eV, so a level or a Fermi level under that lies in that band.", "Bare: In HSE06's charge +1 and −1 every held start rebonded, so that the defect left the site at which it was made, or spread into the glass. A level to a charge that stayed includes that rearrangement, which needn't be undone when the carrier returns.", "Bare: In r²SCAN charge 0 lies 0.51 eV lower, by its relaxation alone, once the defect has moved to a site nearby, which isn't counted here.", "Bare: In HSE06's charge +1 the defect's rebonding has left Si222 short of a bond, about 4 Å away and 3.0 Å into the amorphous Si₃N₄ from interface 2, the N face, (000-1), of GaN under Si₃N₄. A carrier on such an atom counts as staying at the defect, but the place given and the model of the images don't follow it there. ", "Bare: In HSE06's charge +1 the stack's own anions have bonded to each other (N173–N237), which takes two holes. A level that makes such a bond may be the stack's own, and the search reaches it beside only some defects.", "With the passivant: None of the other charges that were tried gave HSE06 a deep level in that range. This cell can't show a shallow level."], "conventions": "Edges, levels and orbitals count from each functional's own valence edge of GaN, where that layer comes nearest to the bare defect. A built-in field makes that edge vary with depth, which moves any energy that changes the charge. A binding energy is what it takes to remove the passivant, and a reaction energy is negative where passivation gives energy off. An energy at an edge or at mid-gap has the Fermi level there in GaN, and each defect in its lowest held charge. Atoms keep their numbers in the clean stack, added ones follow those, and z runs across the layers. Each near atom is at its periodic image nearest the defect, so a bond may cross the cell's edge. An IAO charge is an atom's charge in our DFT code's intrinsic atomic orbitals.", "band_edges_eV": {"HSE06": {"GaN": {"valence": 0.0, "conduction": 3.21}, "amorphous Si₃N₄": {"valence": 0.28, "conduction": 4.72}}, "HISS": {"GaN": {"valence": 0.0, "conduction": 4.06}, "amorphous Si₃N₄": {"valence": 0.21, "conduction": 5.49}}, "TASK": {"GaN": {"valence": 0.0, "conduction": 3.11}, "amorphous Si₃N₄": {"valence": 0.36, "conduction": 4.87}}, "r²SCAN": {"GaN": {"valence": 0.0, "conduction": 2.36}, "amorphous Si₃N₄": {"valence": 0.37, "conduction": 3.92}}, "G₀W₀ from HSE06, in the bulk crystal, on HSE06's scale, with no like correction to the defect's levels": {"known_error": "G₀W₀'s edges aren't shown to be better than the hybrids'. It has no vertex terms or vibrations, its gap of Si is 1.41 eV, or 26% over the 1.12 measured at room temperature, and a start from r²SCAN made seven crystals' gaps 6 to 15% narrower.", "GaN": {"valence": -0.8, "conduction": 3.11}}}, "reaction_energy_at_mid-gap_eV": {"exchanging atoms with O₂ molecules and N₂ molecules": {"HSE06": -3.6, "HISS": -3.72, "r²SCAN": -3.47}}, "effect on the gap of GaN": {"bare, it has a deep level in the gap, with a charge that has rebonded; with the passivant, it is neutral across the gap": ["HSE06", "HISS", "r²SCAN"]}, "lowest_held_charges_as_the_Fermi_level_rises_through_that_gap": {"bare": {"HSE06": ["+1", "−1"], "HISS": ["+1", "−1"], "TASK": ["+1", "−1"]}, "passivated": {"HSE06": ["0"], "HISS": ["0"], "r²SCAN": ["0"]}}, "charge_transition_levels_eV": {"bare": {"+1/0, which are never the lowest together in HSE06": {"HSE06": 1.91, "HISS": 2.07, "TASK": 1.07}, "+1/−1": {"HSE06": 1.37, "HISS": 1.68, "TASK": 0.81}, "0/−1, which are never the lowest together in HSE06": {"HSE06": 0.84, "HISS": 1.29, "TASK": 0.54, "r²SCAN": 0.4}}, "passivated": "No deep level was found."}, "agreement_of_the_functionals": {"all_give_the_reaction_with_the_elements_one_sign": true, "all_give_one_effect_on_the_gap": true}, "bare_at_mid-gap_in_HSE06": [{"charge": "−1", "net_spin_moment_mu_B": 0, "atoms": [{"atom": "N14", "bonds_angstrom": {"Si204": 1.862, "Ga30": 1.934, "Ga27": 1.945, "Ga19": 1.968}, "bond_angles_degrees": [107.0, 108.0, 108.8, 109.2, 109.8, 113.9], "iao_charge": -0.89, "iao_charge_in_the_clean_stack": -0.81}, {"atom": "Si204", "bonds_angstrom": {"N173": 1.714, "N263": 1.774, "N183": 1.837, "N14": 1.862}, "bond_angles_degrees": [96.2, 101.6, 102.8, 112.8, 117.4, 120.7], "iao_charge": 1.44, "iao_charge_in_the_clean_stack": 1.42}, {"atom": "N237", "bonds_angstrom": {"Si228": 1.696, "Si212": 1.709, "Si222": 1.807}, "bond_angles_degrees": [91.9, 93.9, 127.0], "iao_charge": -1.14, "iao_charge_in_the_clean_stack": -1.1}], "new_bonds_angstrom": {"N14–Si204": 1.86}, "broken_bonds_angstrom": {"Si204–N237": 2.42}, "largest_move_of_a_host_atom_angstrom": {"within 5 Å": 1.99, "beyond": 0.12}, "included_correction_for_periodic_images_eV": 0.08}], "passivated_in_HSE06": [{"charge": "0", "net_spin_moment_mu_B": 0, "atoms": [{"atom": "O293", "bonds_angstrom": {"Ga27": 1.89, "Ga30": 1.901, "Ga19": 1.918}, "bond_angles_degrees": [114.7, 114.8, 116.6], "iao_charge": -0.74}], "new_bonds_angstrom": {"Ga19–O293": 1.92, "Ga27–O293": 1.89, "Ga30–O293": 1.9}, "largest_move_of_a_host_atom_angstrom": {"within 5 Å": 0.14, "beyond": 0.05}, "included_correction_for_periodic_images_eV": 0.0, "near_atoms_angstrom": {"O293": [0.0, 0.0, 0.0], "Ga27": [-0.44, -1.77, 0.51], "Ga30": [1.79, 0.56, 0.33], "Ga19": [-1.34, 1.31, 0.41], "Si204": [0.07, -0.15, -2.87], "N45": [1.78, 0.52, 2.3], "N263": [-1.66, -0.08, -2.48], "Ga59": [0.01, 0.01, 3.0], "N34": [-1.35, 1.24, 2.37], "N42": [-0.44, -1.79, 2.42], "H184": [-0.01, 2.06, -2.33], "N173": [1.03, -1.51, -2.54], "N7": [-0.88, 3.01, -0.19], "N13": [0.87, -3.04, -0.07], "N11": [-2.18, -2.32, -0.11], "H174": [0.83, -2.87, -1.08], "N15": [3.08, -0.78, -0.2]}}], "charges_tried_and_not_held_with_the_passivant": {"HSE06": {"+1": "the charge or a change of bonds went elsewhere in the stack"}, "r²SCAN": {"+2": "a hole lay in the stack's own filled states, wholly or in part", "+1": "a hole lay in the stack's own filled states, wholly or in part"}}, "run_times": ["r²SCAN relaxation in our DFT code, 8 runs (291 to 292 atoms): 60 to 242 s each on 16 vCPUs (AMD EPYC).", "search of the defect's forms with the learned potential PET-MAD, 2 runs (291 atoms): 273 to 654 s each on 16 vCPUs (AMD EPYC).", "r²SCAN single point with a search for lower states in our DFT code, 3 runs (291 to 292 atoms): 123 to 215 s each on 16 vCPUs (AMD EPYC).", "r²SCAN rough single points on the proposed forms in our DFT code, 3 runs (291 atoms): 34 to 162 s each on 16 vCPUs (AMD EPYC, Intel Xeon, Intel Xeon 6975P-C).", "HSE06 relaxation in our DFT code (292 atoms): 520 s on 16 vCPUs (AMD EPYC).", "HSE06 single point with a search for lower states in our DFT code (292 atoms): 599 s on 32 vCPUs (AMD EPYC).", "HSE06 relaxation in our DFT code, 3 runs (291 atoms): 15 to 50 s each on one H200.", "HSE06 single point with a search for lower states in our DFT code, 3 runs (291 atoms): 40 to 50 s each on one H200.", "HISS single point with a search for lower states in our DFT code, 3 runs (291 atoms): 53 to 71 s each on one H200.", "HISS single point with a search for lower states in our DFT code (292 atoms): 620 s on 32 vCPUs (AMD EPYC).", "TASK single point with a search for lower states in our DFT code, 4 runs (291 to 292 atoms): 135 to 230 s each on 16 vCPUs (AMD EPYC).", "r²SCAN relaxation in our DFT code, 5 runs (291 atoms): 11 to 37 s each on one H100.", "r²SCAN single point with a search for lower states in our DFT code (291 atoms): 13 s on one H100.", "HSE06 relaxation in our DFT code, 2 runs (291 atoms): 19 to 61 s each on one H100.", "HSE06 single point with a search for lower states in our DFT code (291 atoms): 41 s on one H100.", "HISS single point with a search for lower states in our DFT code (291 atoms): 53 s on one H100."]}